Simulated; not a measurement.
{"formula": "SrZnO2", "space_group": "Pnma", "property": "core-level shift in X-ray photoemission", "of": {"line": "Sr 3d", "reference": "strontium, in space group 225"}, "method": {"name": "r²SCAN without spin–orbit coupling, with a core electron taken out of one atom in a supercell of 64 atoms, and the valence electrons relaxed (ΔSCF). Our own script subtracts the reference crystal's result", "program": "VASP 6.6.1, with our DFT code and pydefect 0.10.1 for a charged supercell's images", "known_error": "In our tests on 16 lines of oxides with a gap, 11 shifts were 0.4 to 1.5 eV above the measured ones, by 1.1 on average, and the others, which were Ti's and those of the narrow-gap Bi₂O₂Se, were up to 0.8 below them."}, "notes": ["The hole leaves the supercell charged. The screening part includes a correction of +0.54 eV for its periodic images, with the electrons' permittivity of 3.8 to 4.0 that our DFT code gives in r²SCAN.", "Counted from the valence band's top, as the known error's measurements of such crystals are too, a shift tells as much of that top as of the atom's charge. Counted from the Fermi level, as most spectra are, the line would lie higher by up to that top's real distance from the conduction band. The top is r²SCAN's, whose error differs between kinds of state, so a small shift between two crystals with unlike tops may be the functional's.", "A positive shift is a higher binding energy than the reference's. The initial-state part is from the level's depth in the ground state, and the screening part is positive where the hole is screened less well than in the reference. Satellites, vibrations and surfaces are left out.", "The level's depth is from the crystal's own cell, and the screening part from two runs of the supercell with the same settings, with the hole and without. There the hole's atom is a species of its own, and the others may have softer PAW files.", "The reference was calculated at its measured structure.", "The remaining notes are on the crystal's structure and ground state.", "The gap in r²SCAN is typically 20 to 30% too narrow, by our tests."], "caution": "The crystal's structure or ground state is in some doubt; see the notes after the results.", "structure": {"cell": {"a": 5.818, "b": 3.337, "c": 11.331}, "sites": [["Sr", "4c", 0.1924, 0.25, 0.131], ["Zn", "4c", 0.2934, 0.25, 0.8688], ["O", "4c", 0.0489, 0.25, 0.7418], ["O", "4c", 0.2619, 0.25, 0.4585]], "relaxed_in": "r²SCAN", "starting_structure": "a measured one from the Crystallography Open Database"}, "values": {"binding_energy_from_the_valence_band_top_eV": 131.46, "binding_energy_shift_eV": -2.74, "initial_state_part_eV": -4.36, "screening_part_eV": 1.62, "counted_from": "the valence band's top", "reference_counted_from": "the Fermi level"}, "ground_state": {"method": "r²SCAN", "program": "our DFT code", "energy_above_hull_meV_per_atom": 0, "magnetic_order": "none"}, "notes_on_the_results": {"notes": ["The remaining notes are on the crystal's structure and ground state.", "Learned potentials relaxed some other structures of this formula and put them higher, and DFT didn't calculate them, so one may still be lower."]}, "run_times": {"this_property": ["Our DFT code, r²SCAN DFPT permittivity and Born charges with their ground state (16 atoms, 80 k-points, further k-points of its own for the field's response): 21 s on 16 vCPUs (Intel Xeon).", "pydefect, image-charge correction: 3 s on 4 vCPUs (AMD EPYC).", "Its runs, timed or not, include those on its reference."]}}